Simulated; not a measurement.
{"formula": "CuCrS2", "space_group": "R3m", "property": "surface energy and band edges", "of": {"face": "(1 1 -2 0)", "termination": "CuCrS2, with CuCrS2 at 1.76 Å beneath it as cut"}, "method": {"name": "r²SCAN on a slab, with HSE06 for the band edges that are marked so", "program": "dft", "known_error": "Magnets with a gap are untested, and on ten faces of other crystals ionisation energies were on average 0.8 eV too low in r²SCAN and 0.4 eV off in HSE06, and up to 1.7 and 1.1 too low."}, "notes": ["The slab was started in the crystal's magnetic order, and no other was tried at the face.", "The band edges are the crystal's own, and leave out the face's states in the gap.", "The moments are sizes, for each element's outermost atoms, however deep those lie. Each is within a sphere whose radius is about 0.4 of its atom's shortest bond, so a change in that bond at the face changes the value by that alone.", "The cut breaks 10.8 Cr–S (2.38 to 2.50 Å) and 5.4 Cu–S (2.37 Å) bonds per nm², for the two new faces together.", "The slab's atoms weren't shaken in DFT, so any distortion that orders the orbitals at the face may have been missed. In our tests with a U on six faces whose ions have a choice of orbitals, shaking lowered two surface energies, by 12 and 23%.", "The slab is bare and stoichiometric. A learned potential (PET-OMat) chose its cut and starting positions, from which r²SCAN relaxed it, with its middle held. A reconstruction may have been missed.", "The remaining notes are on the crystal's structure and ground state.", "r²SCAN can choose the wrong magnetic order, or give one to a crystal that really has none."], "caution": "The crystal's structure or ground state is in some doubt; see the notes after the results.", "structure": {"cell": {"a": 3.512, "c": 18.345}, "sites": [["Cu", "3a", 0, 0, 0], ["Cr", "3a", 0, 0, 0.1466], ["S", "3a", 0, 0, 0.4007], ["S", "3a", 0, 0, 0.8807]], "relaxed_in": "r²SCAN", "starting_structure": "a measured one from the Crystallography Open Database", "slab": {"atoms": 72, "thickness_A": 15.8, "surface_cell": {"a": 6.08, "b": 12.4, "gamma": 99.4}}}, "values": {"surface_energy_J_per_m2": 0.76, "ionisation_energy_eV": 5.38, "electron_affinity_eV": 4.53, "ionisation_energy_hse06_eV": 5.81, "electron_affinity_hse06_eV": 4.27, "gap_at_face_eV": 0.54, "empty_surface_states_below_conduction_bottom_eV": 0.31, "tensile_surface_stress_averaged_over_directions_N_per_m": 0.2, "outer_atoms_move_out_from_slab_middle_A": {"Cr": -0.29, "Cu": -0.57, "S": 0.07}, "moment_within_spheres_of_topmost_atoms_μB": {"Cr": 2.8}, "their_moment_within_spheres_in_the_crystal_μB": {"Cr": 2.75}}, "ground_state": {"method": "r²SCAN", "program": "dft", "energy_above_hull_meV_per_atom": 10, "magnetic_order": "antiferromagnetic"}, "notes_on_the_results": {"notes": ["The remaining notes are on the crystal's structure and ground state.", "Learned potentials relaxed some other structures of this formula and put them higher, and DFT didn't calculate them, so one may still be lower.", "Without a U, the gap in r²SCAN of a compound with moments on an open d shell can be several times too narrow."]}, "run_times": {"this_property": ["The learned potential PET-OMat, first guess at the structure, which DFT may not use (8 atoms): 8 s on 4 vCPUs (AMD EPYC).", "The learned potential PET-OMat, screening and relaxations of candidate slabs, 5 runs (at most 96 atoms): from 38 s (1 face) to 4.8 min (12 faces) on 16 vCPUs, summing to 10 min.", "r²SCAN single point, 26 runs (spin-polarised): from 17 s (8 atoms, 272 k-points) to 9.2 min (80 atoms, 45 k-points, cell with vacuum) on 16 vCPUs (AMD EPYC), summing to 71 min.", "r²SCAN single point, 4 runs (8 atoms, spin-polarised): from 27 s (224 k-points) to 37 s (300 k-points) on 4 vCPUs (AMD EPYC), summing to 2.1 min.", "r²SCAN relaxation in a fixed cell, 8 runs (spin-polarised, cell with vacuum): from 49 s (48 atoms, 8 k-points, 6 steps) to 7.2 min (72 atoms, 22 k-points, 7 steps) on 16 vCPUs (AMD EPYC), summing to 25 min.", "r²SCAN single point with band energies (72 atoms, 15 k-points, bands at 17 k-points, spin-polarised, cell with vacuum): 3.5 min on 16 vCPUs (AMD EPYC).", "r²SCAN single point with band energies, 2 runs (8 atoms, bands at 1 k-point, spin-polarised): 7 s (64 k-points) and 8 s (128 k-points) on 4 vCPUs (AMD EPYC).", "HSE06 single point with band energies (8 atoms, 64 k-points, bands at 4 k-points, spin-polarised): 29 s on 16 vCPUs (AMD EPYC).", "HSE06 single point, 3 runs (spin-polarised, cell with vacuum): from 5.9 min (48 atoms, 6 k-points) to 18 min (48 atoms, 12 k-points) on 16 vCPUs (AMD EPYC), summing to 38 min.", "Together these used 40 vCPU-hours.", "These runs were for 7 cuts of its faces together."]}}